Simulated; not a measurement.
{"formula": "CeRu4P12", "space_group": "Im-3", "property": "a calculation that gave no result", "of": {"calculation": "the spins' linear response", "settings": {"transition": "Néel", "functional": "r2SCAN"}}, "method": {"name": "the spins' linear response, for the crystal as relaxed in r²SCAN", "program": "dft"}, "notes": ["The remaining notes are on the crystal's structure and ground state.", "r²SCAN leaves the 4f electron of trivalent Ce at the Fermi level, which can make an insulator a metal. A partly filled 4f shell has several states in r²SCAN, and a calculation can end in one that is up to 0.1 eV per atom above the lowest.", "In our tests on intermetallic compounds and pnictides of trivalent Ce, HSE06 narrowed the gap in over a third, and widened it in most others. So the gap in r²SCAN can be too wide as well as too narrow.", "r²SCAN can choose the wrong magnetic order, or give one to a crystal that really has none."], "caution": "The crystal's structure or ground state is in some doubt; see the notes after the results.", "structure": {"cell": {"a": 8.065}, "sites": [["Ce", "2a", 0, 0, 0], ["Ru", "8c", 0.25, 0.25, 0.25], ["P", "24g", 0, 0.1436, 0.3567]], "relaxed_in": "r²SCAN", "starting_structure": "a calculated one from the Materials Project"}, "ground_state": {"method": "r²SCAN", "program": "dft", "energy_above_hull_meV_per_atom": 0, "magnetic_order": "antiferromagnetic", "kind_of_order_is_decided_in_this_method": false}, "notes_on_the_results": {"notes": ["The calculation in r²SCAN gave no ordering temperature. The order doesn't hold on the finer mesh, since some of its spins turn over, so there are no values.", "The remaining notes are on the crystal's structure and ground state.", "The magnetic order is undecided, since the states that were compared may fill their orbitals differently."]}, "run_times": {"this_calculation": ["r²SCAN single point (34 atoms, 32 k-points, spin-polarised, light settings): 88 s on 4 vCPUs (AMD EPYC).", "r²SCAN single point with exchange couplings (34 atoms, 54 k-points, spin-polarised): 4.2 min on 16 vCPUs (AMD EPYC).", "Together these used 74 vCPU-minutes."]}}